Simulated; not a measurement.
{"formula": "NbFeGe", "space_group": "Amm2", "property": "vacancy", "of": {"defect": "Fe vacancy", "site": ["Fe", "4e", 0.5, 0.129, 0.714], "charge": 0}, "method": {"name": "r²SCAN supercell, relaxed in a fixed cell", "program": "dft", "known_error": "In 25 pure metals the vacancy's energy was 0.3 eV from the measured one on average and up to 1.1 eV off; no alloy or metallic compound was checked, and of magnetic compounds only two oxides, whose O vacancies were 0.3 and 0.9 eV too high."}, "notes": ["It is in an antiferromagnetic supercell of 72 atoms that repeats every 9.7 Å.", "In the compound the chemical potential of Fe is at most its element's, and wherever it is lower, the vacancy costs less by as much.", "An element's sites are numbered in the order in which the structure lists them.", "The remaining notes are on the crystal's structure and ground state.", "r²SCAN puts the magnetic metals Cr, Fe and Co too low in energy beside many of their compounds, so one that has been made can seem unstable, most of all where that element is among its competing phases.", "r²SCAN can give a metal moments that are too large, or that the real one lacks, and can choose the wrong order."], "values": {"formation_energy_with_its_atom_put_in_its_element_eV": 0.95, "the_same_with_no_atom_moved_eV": 1.21, "element_as": "ferromagnetic bcc Fe (space group Im-3m)", "change_of_net_moment_muB": 2.9}, "structure": {"cell": {"a": 3.553, "b": 11.305, "c": 6.566}, "sites": [["Nb", "2a", 0, 0, 0], ["Nb", "4d", 0, 0.204, 0.3844], ["Fe", "2b", 0.5, 0, 0.3408], ["Fe", "4e", 0.5, 0.129, 0.714], ["Ge", "2a", 0, 0, 0.5929], ["Ge", "4e", 0.5, 0.1654, 0.0888]], "relaxed_in": "r²SCAN", "starting_structure": "a calculated one from the Materials Project"}, "ground_state": {"method": "r²SCAN", "program": "dft", "energy_above_hull_meV_per_atom": 19, "magnetic_order": "antiferromagnetic"}, "notes_on_the_results": {"notes": ["Of the sites that DFT relaxed, the cheapest is Fe2.", "Relaxing moves the nearest atoms: 4 Ge by 0.09 to 0.20 Å inwards; 2 Nb by under 0.01 Å; 2 Fe by 0.02 Å inwards.", "A learned potential (PET-OMat) gave DFT its first guesses, and found no other low minimum by pushing the atoms around this vacancy. Also relaxed: Fe1, 0.03 eV higher (its largest move is Ge's 0.22 Å).", "The remaining notes are on the crystal's structure and ground state.", "The crystal's structure is within 0.1 Å of space group P-62m.", "The crystal's relaxation began in space group Ima2 with 18 atoms in the primitive cell, and ended within 0.03 Å of the higher symmetry of space group Amm2.", "The crystal lies 19 meV per atom above another structure of this formula, one from our own calculations in space group P4/nmm."]}, "run_times": {"this_property": ["The learned potential PET-OMat, relaxations of a supercell with a vacancy (71 atoms, 2 defect positions): 59 s on 16 vCPUs (AMD EPYC).", "r²SCAN relaxation in a fixed cell, 3 runs (16 k-points, spin-polarised, 5 steps): from 2.2 min (72 atoms) to 3.6 min (71 atoms) on 16 vCPUs (Intel Xeon), summing to 8.0 min.", "r²SCAN single point, 5 runs (spin-polarised): from 81 s (71 atoms, 16 k-points) to 15 min (71 atoms, 144 k-points) on 16 vCPUs (Intel Xeon), summing to 32 min.", "r²SCAN single point (36 atoms, 32 k-points, spin-polarised): 35 s on 4 vCPUs (AMD EPYC).", "Together these used 11 vCPU-hours.", "Its runs, timed or not, include those on the perfect crystal, but not any shared ones behind its element's energy."]}}